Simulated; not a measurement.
{"formula": "Ga4SnSb2Se", "space_group": "I-42m", "property": "point defect", "of": {"defect": "N on Sn's site"}, "method": {"name": "r²SCAN+rVV10 supercell at one k-point, searched from several starting structures in PBEsol, corrected for its size, and set against HSE06's band edges", "program": "VASP 6.6.1, with our DFT code for the band edges and the permittivity, and pydefect 0.10.1 for the correction", "known_error": "Twenty donors' levels were 0.15 eV from measured ones on average, but the seven deeper than 0.1 eV were 0.4 off and the worst 1.4; formation energies were 0.5 eV off for Schottky and Frenkel pairs, nearly all in halides, and a like calculation of neutral oxygen vacancies was 0.8 eV off."}, "notes": ["Charges from +1 to −1 were calculated, in a supercell of 48 atoms whose images lie 11.3 Å apart. There, at one mean-value k-point, away from Γ, VASP relaxed eleven defect structures with PBEsol, and then, with r²SCAN+rVV10, the best at each charge that the defect held. A relaxation stops, often at its first step in the second functional, once it is predicted to gain under 4 meV more in the first or 8 meV in the second, and that gain is counted. One that runs out of steps may have up to 50 meV left. The size correction (after Kumagai and Oba) uses a static permittivity of 16.0 to 17.5 by axis, from our DFT code's perturbation theory with r²SCAN. That functional gives this crystal a direct gap of only 0.35 eV, so the permittivity is a rough one, from a coarse k-mesh that avoids the points of high symmetry.", "N₂ is taken as no richer than at 1000 K and 1 bar, and all else is at 0 K.", "Only the nearest neighbours are listed, so longer bonds may be left out.", "The remaining notes are on the crystal's structure and ground state.", "The ground state's two gaps alone don't show whether spin–orbit coupling has inverted the bands.", "With spin–orbit coupling a gap in r²SCAN+rVV10 is usually too narrow, unless the bands are inverted, so it needn't be nearer the real one than the gap without."], "caution": "Some of these results are doubtful; see the notes after them.", "values": {"host_band_gap_eV": 0.67, "stable_charges": null, "transition_levels": [{"charges": "+1/0", "above_valence_band_eV": null, "below_conduction_band_eV": null}], "formation_energy_with_fermi_level_at_valence_band_top_eV": {"+1": 2.49, "0": null}, "formation_energy_with_fermi_level_in_mid_gap_eV": 2.83, "growth_for_these_energies": {"favours_the_defect": "most", "chemical_potentials_from_elements_at_0_K_eV": {"N": -1.43, "Sn": 0.0}, "in_equilibrium_with": ["the phases into which the crystal would decompose, in its place", "elemental Ga", "elemental Sn", "solid GaN from the Materials Project"]}, "unpaired_electrons": {"+1": 0, "0": 1}}, "structure": {"cell": {"a": 6.032, "c": 12.081}, "sites": [["Ga", "8i", 0.2473, 0.2473, 0.3778], ["Sn", "2a", 0, 0, 0], ["Sb", "4d", 0, 0.5, 0.25], ["Se", "2b", 0, 0, 0.5]], "relaxed_in": "r²SCAN+rVV10", "starting_structure": "a calculated one from the Alexandria database"}, "ground_state": {"method": "r²SCAN+rVV10", "program": "our DFT code", "energy_above_hull_meV_per_atom": 47, "magnetic_order": "none"}, "notes_on_the_results": {"notes": ["Aligned by the mean electrostatic potential, HSE06's valence-band top lies 0.12 eV below r²SCAN+rVV10's, and its conduction-band bottom 0.22 eV above r²SCAN+rVV10's, whose gap is 0.34 eV with the supercell's settings. These values leave out spin–orbit coupling, which narrows the ground state's gap by 0.12 eV. Unless it is said below, a deep level stays put while those edges move, so its depth changes by that edge's shift.", "At a charge of +1, it has 4 Ga at 2.10 Å, where Sn had 4 Ga at 2.61 Å. At a charge of −1, it has 4 Ga at 2.03 to 2.18 Å, where Sn had 4 Ga at 2.61 Å, and lies 0.3 Å off the site, and one Ga atom has moved 0.8 Å towards the defect's site.", "These energies put the crystal 47 meV per atom above its competing phases of other formulas, so it is taken as level with them, which narrows the chemical potentials' range or fixes them.", "The following capture's numbers are only for information, and aren't settled, since the energy of one of its two charges isn't. At a charge of −1 the defect can capture a hole from the valence-band top, which frees 0.36 eV. The atoms then move, by 4.8 amu^½ Å in mass-weighted distance, and give 0.14 eV to phonons, so the emission peaks at 0.21 eV. By the forces that set off that motion, the phonons' mean energy is 14 meV, and so the Huang–Rhys factor is 10. That makes the band 0.11 eV wide at half its height in the cold, and 0.21 eV at 300 K. The two states' parabolas cross 0.08 eV up, which is the classical barrier to capture without light. Any error in HSE06's gap passes into these energies. This capture is at the level (0/−1), 0.36 eV above the valence-band top and 0.32 eV below the conduction-band bottom. That isn't among the levels above, since the state at a charge of 0 misses being stable by 0.14 eV where it comes nearest. In that state, with one unpaired electron and 35% of the atoms' spin on two Ga, one Sn and one N, it has 4 Ga at 2.09 Å, where Sn had 4 Ga at 2.61 Å.", "The charge 0 misses being stable by 0.14 eV. But its electron is taken to move with the conduction-band bottom from r²SCAN to HSE06, which adds 0.22 eV, while those at −1 aren't, in much the same structure. So it may be stable, and its energy and levels aren't settled. Whether a charge more negative than 0 is stable isn't known, since that turns on an energy that this method can't give.", "These numbers aren't settled, and are only for information. The charges that came out stable are +1 and −1. With the Fermi level at the valence-band top, the formation energy came out at 3.14 eV at a charge of 0 and 3.49 eV at −1. Counted from the valence-band top, the runs put the level (+1/−1) at 0.50 eV.", "The remaining notes are on the crystal's structure and ground state.", "In r²SCAN+rVV10, a gap as narrow as this crystal's is often half the real one, or less."]}, "run_times": {"this_property": ["Our DFT code, r²SCAN single point, 2 runs (8 atoms): 7 s (75 k-points) and 12 s (200 k-points) on 4 vCPUs (AMD EPYC).", "Our DFT code, r²SCAN single point with band energies, 4 runs (8 atoms, 5×5×5 k-mesh): from 6 s (bands at 4 k-points) to 19 s (bands at 70 k-points) on 4 vCPUs, summing to 44 s.", "Our DFT code, HSE06 single point with band energies (8 atoms, 75 k-points, bands at 2 k-points): 41 s on 16 vCPUs (AMD EPYC).", "Our DFT code, r²SCAN DFPT permittivity and Born charges with their ground state (8 atoms, 75 k-points): 9.6 min on 4 vCPUs (AMD EPYC 9R45).", "Our DFT code, r²SCAN DFPT Γ-point phonons with their ground state (8 atoms, 75 k-points): 12 min on 16 vCPUs (AMD EPYC).", "pydefect, finite-size charge corrections, 11 runs: 2 to 4 s each on 4 vCPUs, summing to 28 s.", "Its runs, timed or not, include those on the perfect crystal, and any on an element, but not those behind its hull of competing phases."]}}